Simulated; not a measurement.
{"formula": "Bi3ScS6", "space_group": "R-3", "property": "surface energy and band edges", "of": {"face": "(1 4 -5 0)", "termination": "2 Bi (out of Bi2S), with S (out of Bi2S) at 0.53 Å, 3 S at 0.67 Å, 2 Bi (out of Bi2S) at 2.22 Å, Bi2Sc2S4 at 2.47 Å, S (out of Bi2S) at 2.75 Å and 3 S at 2.88 Å beneath it as cut"}, "method": {"name": "r²SCAN+rVV10 on a slab", "program": "dft"}, "notes": ["The cut isn't flat, but goes round some atoms.", "The cut breaks 15.3 Bi–S (2.84 to 2.99 Å) bonds per nm², for the two new faces together.", "The slab is bare and stoichiometric. A learned potential (PET-OMat) chose its cut and starting positions, from which r²SCAN+rVV10 relaxed it, with its middle held.", "The values leave out spin–orbit coupling.", "The remaining notes are on the crystal's structure and ground state.", "Without spin–orbit coupling, the gap in r²SCAN+rVV10 of a compound of Pb, Bi or Po can be far wider than the real one, as it is in PbTe and Bi₂Te₃.", "With spin–orbit coupling a gap in r²SCAN+rVV10 is usually too narrow, so it needn't be nearer the real one than the gap without."], "caution": "Some of these results are doubtful; see the notes after them.", "values": {"surface_energy_J_per_m2": null, "ionisation_energy_eV": null, "electron_affinity_eV": null}, "structure": {"cell": {"a": 11.742, "c": 13.084}, "sites": [["Bi", "18f", 0.0562, 0.2656, 0.1986], ["Sc", "3a", 0, 0, 0], ["Sc", "3b", 0, 0, 0.5], ["S", "18f", 0.0297, 0.1985, 0.3957], ["S", "18f", 0.0323, 0.1896, 0.8828]], "relaxed_in": "r²SCAN+rVV10", "starting_structure": "a calculated one from the Alexandria database", "slab": {"atoms": 160, "thickness_A": 17.8, "surface_cell": {"a": 13.08, "b": 18.46, "gamma": 76.3}}}, "ground_state": {"method": "r²SCAN+rVV10", "program": "dft", "energy_above_hull_meV_per_atom": 62, "magnetic_order": "none"}, "notes_on_the_results": {"notes": ["More than 3.5 Å below the face, neighbouring atoms move 0.5 Å against each other as the slab relaxes, so it may no longer be a piece of this crystal. So its figures are unreliable, and none is given as a value."], "on_the_method": {"known_error": "None applies, since it gives no value."}}, "run_times": {"this_property": ["The learned potential PET-OMat, first guess at the structure, which DFT may not use (20 atoms): 7 s on 4 vCPUs (Intel Xeon).", "The learned potential PET-OMat, screening and relaxations of candidate slabs, 4 runs (at most 128 atoms): from 99 s (1 face) to 9.6 min (14 faces) on 16 vCPUs, summing to 15 min.", "r²SCAN+rVV10 relaxation in a fixed cell (40 atoms, 4 k-points, cell with vacuum, 6 steps): 98 s on 4 vCPUs (Intel Xeon 6975P-C).", "r²SCAN+rVV10 relaxation in a fixed cell, 7 runs (cell with vacuum): from 58 s (60 atoms, 4 k-points, 6 steps) to 5.0 min (160 atoms, 2 k-points, 9 steps) on 16 vCPUs (AMD EPYC), summing to 18 min.", "r²SCAN+rVV10 single point, 4 runs: from 9 s (20 atoms, 30 k-points) to 24 s (40 atoms, 6 k-points, cell with vacuum) on 4 vCPUs, summing to 64 s.", "r²SCAN+rVV10 single point, 16 runs: from 16 s (40 atoms, 4 k-points, cell with vacuum) to 4.1 min (160 atoms, 4 k-points, cell with vacuum) on 16 vCPUs (AMD EPYC), summing to 25 min.", "r²SCAN+rVV10 single point with band energies, 4 runs (cell with vacuum): from 63 s (60 atoms, 6 k-points, bands at 17 k-points) to 5.7 min (160 atoms, 4 k-points, bands at 10 k-points) on 16 vCPUs (AMD EPYC), summing to 16 min.", "r²SCAN+rVV10 single point with band energies (20 atoms, 3×3×3 k-mesh, bands at 1 k-point): 11 s on 4 vCPUs (AMD EPYC).", "HSE06 single point with band energies (20 atoms, 3×3×3 k-mesh, bands at 3 k-points): 39 s on 16 vCPUs (AMD EPYC).", "HSE06 single point (40 atoms, 4 k-points, cell with vacuum): 14 min on 16 vCPUs (AMD EPYC).", "HSE06 single point, 2 runs (100 atoms, cell with vacuum): 9.9 min (1 k-point) and 2.6 h (2 k-points) on 32 vCPUs.", "Together these used 113 vCPU-hours.", "These runs were for 6 cuts of its faces together."]}}